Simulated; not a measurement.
{"formula": "Ni2Si", "space_group": "Pnma", "property": "the elastic constants, and the bulk, shear and Young's moduli", "method": {"name": "small strains, starting from the crystal as relaxed in PBE", "program": "our DFT code", "run_in": "PBE", "as_run": ["Our DFT code strained the relaxed crystal, in PBE."], "in_general": "The cell is strained slightly along each independent direction, its atoms are relaxed, and the elastic constants are read from the stresses, in the ground state's own method and magnetic order. The moduli are Hill's means for a dense polycrystal at 0 K. They say how a perfect crystal gives at first, and nothing of when it yields or breaks. Our DFT code, VASP or ABINIT gives the forces and stresses, and our own scripts fit the constants to them. Outside our DFT code they also relax the atoms, and they correct VASP's stress for its cutoff."}, "notes": ["Our DFT code strained the relaxed crystal, in PBE."], "structure": {"cell": {"a": 5.019, "b": 3.733, "c": 7.074}, "sites": [["Ni", "4c", 0.0405, 0.25, 0.2041], ["Ni", "4c", 0.1697, 0.25, 0.5603], ["Si", "4c", 0.2129, 0.25, 0.8854]], "relaxed_in": "PBE", "starting_structure": "a measured one from the Crystallography Open Database"}, "values": {"bulk_modulus_in_GPa": 192, "shear_modulus_in_GPa": 61, "Young's_modulus_in_GPa": 167}, "notes_on_the_results": {"notes": ["Elastic constants in GPa (atoms relaxed under strains of about 2%, x along a and y in the plane of a and b): C₁₁ = 215, C₁₂ = 150, C₁₃ = 144, C₂₂ = 334, C₂₃ = 157, C₃₃ = 324, C₄₄ = 52.6, C₅₅ = 54.6, C₆₆ = 66.3.", "A polycrystal, by Hill's mean: bulk modulus 192 GPa, shear modulus 61.5 GPa, Young's modulus 167 GPa, Poisson's ratio 0.36."]}, "run_times": {"this_calculation": ["Our DFT code, PBE relaxation in a fixed cell for the elastic constants, 6 runs (12 atoms, 2,520 k-points): from 87 s (4 steps) to 4.6 min (5 steps) on 16 vCPUs, summing to 14 min."]}}